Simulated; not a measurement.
{"formula": "Pd4AlSi", "space_group": "Pnma", "property": "electric field gradients and quadrupole couplings", "method": {"name": "r²SCAN", "program": "our DFT code", "known_error": "In our tests on 74 crystals, 83 quadrupole couplings of various elements lay typically 10% from the measured ones, and within 25% four times in five, though small ones can be far off."}, "notes": ["The gradients are for atoms at rest. Vzz is the tensor's principal value of largest size. A coupling is the size of eQVzz/h, for the isotope's tabulated quadrupole moment Q (Stone, IAEA, INDC(NDS)-0833, 2021). A site's number counts its element's sites in the structure's order."], "caution": "Some of these results are doubtful; see the notes after them.", "values": {"sites": {"Pd1": {"Vzz_1e21_V_per_m2": 3.09, "asymmetry": 0.25, "isotope": "105Pd", "quadrupole_coupling_size_MHz": 49.3, "highest_NQR_line_MHz": 14.6}, "Pd2": {"Vzz_1e21_V_per_m2": -4.57, "asymmetry": 0.05, "isotope": "105Pd", "quadrupole_coupling_size_MHz": 72.9, "highest_NQR_line_MHz": 21.9}, "Pd3": {"Vzz_1e21_V_per_m2": 4.47, "asymmetry": 0.01, "isotope": "105Pd", "quadrupole_coupling_size_MHz": 71.4, "highest_NQR_line_MHz": 21.4}, "Pd4": {"Vzz_1e21_V_per_m2": -6.61, "asymmetry": 0.07, "isotope": "105Pd", "quadrupole_coupling_size_MHz": 105, "highest_NQR_line_MHz": 31.6}, "Al": {"Vzz_1e21_V_per_m2": 0.94, "asymmetry": 0.11, "Vzz_axis": "at 83° to its shortest bond (to Pd)", "isotope": "27Al", "quadrupole_coupling_size_MHz": 3.33, "highest_NQR_line_MHz": 0.997}, "Si": {"Vzz_1e21_V_per_m2": -2.03, "asymmetry": 0.88}}}, "structure": {"cell": {"a": 6.669, "b": 3.713, "c": 14.124}, "sites": [["Pd", "4c", 0.0019, 0.25, 0.0747], ["Pd", "4c", 0.0956, 0.25, 0.7764], ["Pd", "4c", 0.1065, 0.25, 0.3434], ["Pd", "4c", 0.1547, 0.25, 0.5675], ["Al", "4c", 0.2623, 0.25, 0.9442], ["Si", "4c", 0.2507, 0.25, 0.189]], "relaxed_in": "r²SCAN", "starting_structure": "a calculated one from the Alexandria database"}, "ground_state": {"method": "r²SCAN", "program": "our DFT code", "energy_above_hull_meV_per_atom": 35, "magnetic_order": "none"}, "notes_on_the_results": {"notes": ["Among the atoms of Al, Vzz lies along 2 different directions.", "By Löwdin's projections, Al's p orbital along the axis of Vzz holds 0.73 electrons, and the two across it 0.76 each on average. These counts move charge from anions to cations, so they compare only between sites with like neighbours, and to about 0.03 electron. In our tests an imbalance of under 0.2 electron followed the gradient poorly.", "The gradient at Pd1, Pd2, Pd3 and Pd4 is what is left of large parts that cancel. In our repeats of gradients over 0.3 × 10²¹ V/m² that passed our other checks, our DFT code's and VASP's sizes differed by over a quarter at 3 of 36 sites of Pd and 12 of 55 of Pt.", "At Pd1, Pd2, Pd3, Pd4 and Si, a coarser mesh of k-points may change the gradient by up to a quarter, or by 0.04 × 10²¹ V/m² where it is small.", "Where the asymmetry is near 1, Vzz's sign and axis say little."]}, "run_times": {"this_property": ["Our DFT code, r²SCAN single point with electric field gradients, 2 runs (24 atoms): 15 s (264 k-points) and 19 s (546 k-points) on 16 vCPUs (AMD EPYC).", "Our DFT code, r²SCAN single point (24 atoms, 264 k-points): 21 s on 16 vCPUs (AMD EPYC).", "Together these used 15 vCPU-minutes."]}}